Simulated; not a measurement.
{"formula": "RbTlRuBr6", "space_group": "P312", "property": "refractive index and optical absorption", "method": {"name": "r²SCAN+rVV10 by independent particles, moved to HSE06's gap, without excitons, local fields, phonons or spin–orbit coupling", "program": "dft", "known_error": "In our tests on 54 crystals with direct gaps over 1.2 eV, it missed the refractive index measured below the gap by 3% on average, while Abbe numbers were about a quarter too high, and absorption near the edge was often only half the measured."}, "notes": ["If p, d or f levels of Tl form a band edge, spin–orbit coupling mixes them, which can brighten a weak or forbidden transition, though not one that parity forbids.", "The onsets share the error of HSE06's gap. In our tests on 13 compounds of Ru, Rh or Os without moments, to which it gave under 2.3 eV, HSE06's gap was always wider than the measured one, by 0.35 eV on average.", "In our tests on five halides of Tl or Pb, HSE06's gap with the coupling was 0.4 to 1.0 eV narrower than the measured one.", "Coordinates of k are in the reciprocal axes of the conventional cell."], "caution": "Some of these results are doubtful; see the notes after them.", "structure": {"cell": {"a": 7.025, "c": 7.272}, "sites": [["Rb", "1a", 0, 0, 0], ["Tl", "1d", "1/3", "2/3", 0.5], ["Ru", "1f", "2/3", "1/3", 0.5], ["Br", "6l", 0.3806, 0.0393, 0.6993]], "relaxed_in": "r²SCAN+rVV10", "starting_structure": "a calculated one from the Alexandria database"}, "values": {"refractive_index_at_long_wavelengths": 2.55, "electronic_permittivity": 6.67, "refractive_index_at_589_nm": 0.86, "refractive_index_at_589_nm_by_polarisation": {"across c": 0.27, "along c": 2.06}, "birefringence_at_long_wavelengths": 0.836, "birefringence_at_589_nm": 1.793, "abbe_number": null, "onset_of_direct_absorption_at_1_per_μm_eV": 1.38, "onset_above_band_gap_eV": 0.16, "onset_of_direct_absorption_at_10_per_μm_eV": 1.38, "direct_absorption_at_589_nm_per_μm": 7.7, "efficiency_of_an_ideal_solar_cell_0.5_μm_thick_by_direct_absorption_percent": 19.3}, "ground_state": {"method": "r²SCAN+rVV10", "program": "dft", "energy_above_hull_meV_per_atom": 92, "magnetic_order": "none"}, "notes_on_the_results": {"notes": ["Every transition is moved up by 0.57 eV, which makes the least direct gap 1.38 eV, as in HSE06. The band gap in HSE06 is 1.22 eV, and without phonons nothing is absorbed between the two.", "The transition across r²SCAN+rVV10's least direct gap, at a point near k = (0.38, 0.25, 0.5), is weak: its Kane energy 2|p|²/m is 0.18 eV, as a mean over polarisations (0.27 across c and 0.00 along c). No transition at that point up to 3.0 eV higher has a mean Kane energy of 1 eV. But absorption is strong just above that gap, so the transition across the least direct gap doesn't describe the edge.", "The polarisations' onsets lie close together: their spread, from where one reaches 1 per μm to where all do, is 0.01 eV.", "Up to 8 eV, the mean ε₂, smoothed by 0.1 eV, has 5 peaks, of which the lowest in energy and the most prominent are 20 at 1.5 eV, 3.8 at 3.9 eV, 3.7 at 5.1 eV and 5.7 at 6.2 eV.", "Light of 589 nm lies above the direct gap, so the index there is the real part of a complex one, which we haven't tested and which can change fast with the wavelength. The mean index rises by 1.1066 from 656 to 486 nm, for an Abbe number of -0.1, which doesn't count, since the crystal absorbs at or near those wavelengths.", "The mean indices, the absorption, its onsets and the efficiency are from n and k averaged over the three principal polarisations, whose permittivities are the eigenvalues of the complex tensor. The electronic permittivity is the mean of those eigenvalues in the static limit, and so needn't be the mean index squared. At 589 nm the three polarisations have indices of 0.27, 0.27 and 2.06, and coefficients 4πk/λ of 12, 12 and 0.04 per μm. Where the polarisations differ much, a real film or powder can be far from their mean, depending on its grains' size and orientation. Strong transitions at lower photon energies push at least one polarisation's ε₁ near or below zero there. Local fields and those transitions' lifetimes would move and weaken that resonance, so the values at this wavelength are only rough.", "Sunlight (AM1.5G) offers 39.1 mA/cm² above the band gap of 1.22 eV, of which a film 500 nm thick on a mirror, with no reflection at its front, absorbs 23.1 by direct transitions. With only the radiative loss of a perfect absorber with that gap, a film's efficiency would be 19.3%.", "At photon energies where a polarisation has a negative ε₁ and an ε₂ under 0.05, it reflects light and hardly absorbs it, so its k counts as zero in the absorption, the onsets and the efficiency. That holds for a uniform film, and for these smeared lines, which have no far tails. Lines with tails could absorb much of that light, and so could a film of very fine grains, unless all three ε₁ are negative. Counting that k would raise the efficiency from 19.3 to 22.4%.", "Spin–orbit coupling, which is left out, narrows the least direct gap by 0.15 eV, and may move the onsets by as much.", "The remaining notes are on the crystal's structure and ground state.", "At its size, the gap in r²SCAN+rVV10 is typically 20 to 40% too narrow, by our tests, and can be under half the real one."]}, "run_times": {"this_property": ["HSE06 single point with band energies (9 atoms, 4×4×4 k-mesh, bands at 2 k-points): 31 s on 16 vCPUs (AMD EPYC).", "r²SCAN+rVV10 single point with independent-particle optics (9 atoms, 5×5×5 k-mesh, 99 bands, k·p interpolation between the k-points): 56 s on 4 vCPUs (Intel Xeon).", "r²SCAN+rVV10 single point with independent-particle optics (9 atoms, 5×5×5 k-mesh, 1 k-point for the optics, 21 empty bands): 31 s on 4 vCPUs (Intel Xeon).", "Together these used 14 vCPU-minutes."]}}